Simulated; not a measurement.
{"step": "COOH* → CO* + OH*", "face": "C54-TiSi₂(111)", "about": "Part of a network of reactions for the thermal atomic layer deposition of TiSi2 on itself. The slab was cut from the crystal at rev-vdW-DF2's lattice (a = 4.805, b = 8.267, c = 8.541 Å), and is 6.9 Å thick, with its lowest 42% of atoms held and Si outermost. In rev-vdW-DF2 it had the lowest surface energy of 26 endings of 9 low-index faces that aren't polar, each in its smallest cell, at chemical potentials midway between those of the film's equilibria with its two neighbouring solids. In rev-vdW-DF2's tests of this slab with Cl, CO and an adatom, a finer k-mesh than the energies' moved an energy of adsorption by up to 0.01 eV (1.1%), a wider cell (where the site was the same) by 0.006 eV (0.5%), and more held layers by 0.04 eV (3.5%), where the percentages are of those energies' mean size. The film is taken to be this form of the crystal, though it may grow in another, or be amorphous.", "method": "Plane-wave PAW DFT in our DFT code. rev-vdW-DF2 made the structures and vibrations, from starts that learned potentials proposed, and r²SCAN+rVV10, optB88-vdW and RPBE are single points on those structures. optB88-vdW is close kin to rev-vdW-DF2, so their agreement shows little, and RPBE has no dispersion, so it binds large fragments too weakly. A star marks what is adsorbed. Each fragment is alone in its cell on a clean face, where a film that grows is crowded and rough. Energies are electronic, with no zero-point energy unless they say so. The slab is Ti24Si48, with its lowest 30 atoms held, in a cell of 1.36 nm² by 22.5 Å, with a dipole correction. Its k-mesh is 2×2 shifted for structures and 3×3 for energies, which are extrapolated from a Gaussian smearing of 0.2 eV. Each energy had a search for lower electronic states. rev-vdW-DF2's also tested for a magnet, and the other methods have spin only where it found one. Wavenumbers are with the slab held still, so by the reduced mass the stretch of a bond to one of its atoms is too low, by up to about half where that atom is much the lighter. Reactants and products are each at their lowest found, and apart, from runs that aren't among those timed here. Atoms count as bonded within 1.22 times the sum of their covalent radii plus 0.1 Å, and hollows of different stacking aren't told apart.", "search": "The learned potential PET-MAD began 18 scans and 40 guesses with the bonds half made, and refined the lowest, which it also tried at 24 other places. Another learned potential climbed from 32 copies of the lowest tops. DFT tried 4 of the lowest paths, and a lower one may exist. Moves between sites and conformers are taken to be faster than the step. One calculator jumped between all these structures, which is the likely cause of any warning on its trajectory's energy.", "known_errors": ["Against 15 barriers of small molecules on Ru, Rh, Ir and NiAl, derived from measurements (three are those of functionals that match molecular beams, one of them RPBE), the mean absolute error was 0.41 eV (46% of the mean size) in rev-vdW-DF2, 0.50 (55%) in r²SCAN+rVV10, 0.35 (39%) in optB88-vdW and 0.16 (18%) in RPBE. On average rev-vdW-DF2 put the 7 from the gas 0.56 eV (77%) too low, the 5 splittings on the surface 0.29 eV (31%) too low and the 3 recombinations 0.28 eV (22%) too high. In rev-vdW-DF2, 29 differences between them of over 0.2 eV (0.87 on average) were 58% off, and 86% had the right sign. So rev-vdW-DF2 missed our pass mark (0.2 eV and 25%, with differences under 50% off and 85% right in sign). RPBE met it. Trends between faces are barely tested. No measured case had a halogen, a precursor or a large ligand, or was on Mo or a silicide.", "A random 162 steps were searched again on PET-MAD alone, about three times as hard and from another seed. In rev-vdW-DF2 its top was over 0.1 eV lower (about 14% of a typical barrier) in 24, and that much higher in 11. Only 10 of the lower ones were converged saddles that lead to the products, and those were at most 0.5 eV lower.", "As a test of the program alone, VASP made r²SCAN+rVV10 single points on the same structures for 1099 steps of smaller fragments without spin. Its barriers differed from our DFT code's by a mean 0.004 eV (0.6% of their mean size), and by at most 0.03."], "outcome": "The top is a saddle that was converged on DFT's forces, with a negative curvature along its mode. DFT relaxations from its two sides gave the structures before and after it. Those could stop at 0.05 eV/Å, so either may be a shelf and no true minimum.", "top_above_the_reactants_eV": {"rev-vdW-DF2": 0.66, "r²SCAN+rVV10": 0.76, "optB88-vdW": 0.6, "RPBE": 0.61, "range": "0.16 eV, 24% of their mean size (0.16 eV without RPBE)"}, "reaction_energy_eV": {"rev-vdW-DF2": -1.16, "r²SCAN+rVV10": -1.23, "optB88-vdW": -1.17, "RPBE": -1.19, "range": "0.07 eV, 6% of their mean size (0.07 eV without RPBE)", "signs": "agree"}, "rates": {"about": "By transition-state theory, at kT/h over the highest in free energy of the top and the two sides, with no tunnelling, diffusion or count of equivalent paths. Where two fragments meet, a constant is per site, and is to be multiplied by both coverages. The adsorbate's atoms vibrate harmonically on a rigid slab, with imaginary modes and those under 50 cm⁻¹ raised to that, which understates the entropy of what is loosely bound.", "°C": [200, 300, 400], "forward": {"rev-vdW-DF2_zero_point_change_to_the_top_eV": -0.09, "rev-vdW-DF2_prefactor_over_the_top_at_300_°C_per_s": "3.9e+13", "log10_rate_constant_per_s": {"rev-vdW-DF2": [7.3, 8.5, 9.4], "r²SCAN+rVV10": [6.3, 7.7, 8.6], "optB88-vdW": [8.0, 9.1, 9.8], "RPBE": [7.8, 8.9, 9.7], "range": [1.7, 1.4, 1.2], "range_without_RPBE": [1.7, 1.4, 1.2]}}, "backward": {"rev-vdW-DF2_zero_point_change_to_the_top_eV": -0.02, "rev-vdW-DF2_prefactor_over_the_top_at_300_°C_per_s": "5.7e+12", "log10_rate_constant_per_s": {"rev-vdW-DF2": [-6.5, -3.1, -0.7], "r²SCAN+rVV10": [-8.2, -4.6, -2.0], "optB88-vdW": [-5.9, -2.6, -0.3], "RPBE": [-6.3, -2.9, -0.6], "range": [2.3, 2.0, 1.7], "range_without_RPBE": [2.3, 2.0, 1.7]}}}, "in_rev-vdW-DF2": {"apart": {"COOH*": "O to 1 Si; C to 1 Si and 1 Ti", "CO*": "C to 1 Ti", "OH*": "O to 1 Si and 1 Ti"}, "along_the_path": {"before": {"eV_against_the_top_on_the_structures_mesh": -0.33, "parting_C2–O3_Å": 1.42, "bonded": "C to 1 Si; O to 1 Ti"}, "top": {"eV_against_the_top_on_the_structures_mesh": 0.0, "parting_C2–O3_Å": 1.83, "bonded": "C to 1 Si; O to 1 Si and 1 Ti"}, "after": {"eV_against_the_top_on_the_structures_mesh": -0.69, "parting_C2–O3_Å": 3.42, "bonded": "C to 1 Si; O to 1 Si"}}, "at_the_top": {"bonds_to_the_slab_Å": {"C2–Si(s)": [1.95], "O3–Ti(s)": [2.25], "O3–Si(s)": [2.25]}, "own_bonds_Å": {"O1–C2": 1.17, "O3–H4": 0.98}, "bader_charge_e": -0.9, "bader_charges_e": {"O1": -1.11, "C2": 0.76, "O3": -1.09, "H4": 0.55}, "work_function_eV": {"clean": 4.68, "with_it": 4.62}, "d_band_centre_of_the_bonded_atoms_when_clean_eV": 1.13, "largest_move_of_a_slab_atom_Å": 0.19, "wavenumbers_cm-1": "283i 55 110 170 261 284 386 529 569 828 1893 3567", "structure_Å": "O1 0.00 0.00 2.48; C2 0.15 0.45 1.41; O3 -0.61 2.10 1.19; H4 -1.32 2.22 1.85; Si(s) 0.64 0.21 -0.46; Ti(s) -1.33 1.79 -0.91; Si(s) -0.12 3.97 0.03"}}, "run_times": ["a search for a fragment's poses with the learned potential PET-MAD (76 atoms): 339 s on 16 vCPUs (AMD EPYC).", "a search for a step's saddles with the learned potential PET-MAD (76 atoms): 1,419 s on 16 vCPUs (AMD EPYC).", "rev-vdW-DF2 search for a saddle and its ends in our DFT code, with the learned potential PET-MAD choosing the steps, 2 runs (76 atoms): 544 to 917 s each on 16 vCPUs (AMD EPYC, Intel Xeon).", "rev-vdW-DF2 relaxation of a slab in our DFT code (72 atoms): 25 s on 16 vCPUs (AMD EPYC).", "rev-vdW-DF2 single point on a slab in our DFT code, with a search for lower electronic states, 3 runs (72 to 76 atoms): 15 to 418 s each on 16 vCPUs (AMD EPYC, Intel Xeon).", "r²SCAN+rVV10 single point on a slab in our DFT code, with a search for lower electronic states, 2 runs (72 to 76 atoms): 68 to 149 s each on 16 vCPUs (AMD EPYC).", "optB88-vdW single point on a slab in our DFT code, with a search for lower electronic states, 2 runs (72 to 76 atoms): 23 to 62 s each on 16 vCPUs (AMD EPYC, Intel Xeon).", "RPBE single point on a slab in our DFT code, with a search for lower electronic states, 2 runs (72 to 76 atoms): 31 to 115 s each on 16 vCPUs (AMD EPYC, Intel Xeon).", "searches for saddles and their ends with a learned potential, and not DFT (76 atoms): 8 s on one shared H100.", "rev-vdW-DF2 force constants of an adsorbate by finite differences in our DFT code (76 atoms): 285 s on 16 vCPUs (AMD EPYC)."]}